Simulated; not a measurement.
{"formula": "ScIrGa5", "space_group": "P4/mmm", "property": "electric field gradients and quadrupole couplings", "method": {"name": "r²SCAN", "program": "dft", "known_error": "These runs use's own PAW data, which differ from the ground state's."}, "notes": ["The gradients are for atoms at rest. Vzz is the tensor's principal value of largest size. A coupling is the size of eQVzz/h, for the isotope's tabulated quadrupole moment Q (Stone, IAEA, INDC(NDS)-0833, 2021). A site's number counts its element's sites in the structure's order.", "Spin–orbit coupling is left out, which can move the gradients at and beside Ir. In our tests it moved some heavy elements' by next to nothing, and Bi's in Bi₂Se₃ by over half."], "caution": "Some of these results are doubtful; see the notes after them.", "values": {"sites": {"Sc": {"Vzz_1e21_V_per_m2": -0.99, "asymmetry": 0.0, "isotope": "45Sc", "quadrupole_coupling_size_MHz": 5.29, "highest_NQR_line_MHz": 1.13}, "Ir": {"Vzz_1e21_V_per_m2": 6.17, "asymmetry": 0.0, "Vzz_axis": "along c", "isotope": "191Ir", "quadrupole_coupling_size_MHz": 122, "highest_NQR_line_MHz": 60.9}, "Ga1": {"Vzz_1e21_V_per_m2": 2.38, "asymmetry": 0.0, "isotope": "69Ga", "quadrupole_coupling_size_MHz": 9.83, "highest_NQR_line_MHz": 4.92}, "Ga2": {"Vzz_1e21_V_per_m2": 13.4, "asymmetry": 0.56, "isotope": "69Ga", "quadrupole_coupling_size_MHz": 55.6, "highest_NQR_line_MHz": 29.2}}}, "structure": {"cell": {"a": 4.238, "c": 6.623}, "sites": [["Sc", "1a", 0, 0, 0], ["Ir", "1b", 0, 0, 0.5], ["Ga", "1c", 0.5, 0.5, 0], ["Ga", "4i", 0, 0.5, 0.294]], "relaxed_in": "r²SCAN", "starting_structure": "a calculated one from the Open Quantum Materials Database"}, "ground_state": {"method": "r²SCAN", "program": "dft", "energy_above_hull_meV_per_atom": 0, "magnetic_order": "none"}, "notes_on_the_results": {"notes": ["By Löwdin's projections in the DFT code, Ir's d orbitals hold 8.14 electrons, and dxy + dx²−y² − (dxz + dyz)/2 − dz² is −0.01, with z along the axis of Vzz. These counts move charge from anions to cations, so they compare only between sites with like neighbours, and to about 0.03 electron. A positive imbalance makes Vzz more positive, but uneven p orbitals, which aren't counted, often outweigh it.", "The gradient at Ir is less sure than the known error says.", "At Sc, Ga1 and Ga2, a coarser mesh of k-points may change the gradient by up to a quarter, or by 0.04 × 10²¹ V/m² where it is small."]}, "run_times": {"this_property": ["r²SCAN single point with electric field gradients (7 atoms, 3,388 k-points): 23 s on 4 vCPUs (Intel Xeon).", "r²SCAN single point with electric field gradients on a coarser k-mesh as a check (7 atoms, 1,536 k-points): 16 s on 4 vCPUs (Intel Xeon).", "r²SCAN single point (7 atoms, 720 k-points): 19 s on 4 vCPUs (AMD EPYC).", "Together these used 3.9 vCPU-minutes."]}}